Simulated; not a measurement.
{"formula": "Sr2RuO4", "space_group": "I4/mmm", "property": "vacancy", "of": {"defect": "Sr vacancy", "charge": 0}, "method": {"name": "r²SCAN supercell, relaxed in a fixed cell", "program": "dft", "known_error": "In 25 pure metals the vacancy's energy was 0.3 eV from the measured one on average and up to 1.1 eV off; no alloy or metallic compound was checked, and of magnetic compounds only two oxides, whose O vacancies were 0.3 and 0.9 eV too high."}, "notes": ["It is in a ferromagnetic supercell of 63 atoms that repeats every 10.4 Å.", "In the compound the chemical potential of Sr is at most its element's, and wherever it is lower, the vacancy costs less by as much.", "The remaining notes are on the crystal's structure and ground state.", "Without a U, r²SCAN can turn an insulating oxide or halide with moments into a metal.", "r²SCAN can give a metal moments that are too large, or that the real one lacks, and can choose the wrong order."], "caution": "The crystal's structure or ground state is in some doubt; see the notes after the results.", "structure": {"cell": {"a": 3.89, "c": 12.691}, "sites": [["Sr", "4e", 0, 0, 0.3538], ["Ru", "2a", 0, 0, 0], ["O", "4c", 0, 0.5, 0], ["O", "4e", 0, 0, 0.1618]], "relaxed_in": "r²SCAN", "starting_structure": "a measured one from the Crystallography Open Database"}, "values": {"formation_energy_with_its_atom_put_in_its_element_eV": 5.7, "the_same_with_no_atom_moved_eV": 6.92, "element_as": "fcc Sr (space group Fm-3m, ferromagnetic in r²SCAN, unlike the real metal; the moments lower it by about 8 meV per atom)", "change_of_net_moment_muB": 2.1}, "ground_state": {"method": "r²SCAN", "program": "dft", "energy_above_hull_meV_per_atom": 0, "magnetic_order": "ferromagnetic", "kind_of_order_is_decided_in_this_method": false}, "notes_on_the_results": {"notes": ["Relaxing moves the nearest atoms: 9 O by 0.04 to 0.22 Å outwards.", "A learned potential (PET-OMat) gave DFT its first guess, and found no other low minimum by pushing the atoms around this vacancy.", "The remaining notes are on the crystal's structure and ground state.", "The magnetic order is undecided, since the lowest states are too close to rank with confidence.", "The Ru ions lie on a symmetry axis and, by a rough count from the net moment, may have their d level partly filled, and no run started from a Jahn–Teller distortion that alternates from ion to ion. So r²SCAN could have missed a gap that needs such a distortion, or an order of the orbitals or charges.", "The ground state leaves out spin–orbit coupling, which is strong on Ru, and can change or remove the moments, and with them the order and any gap."]}, "run_times": {"this_property": ["The learned potential PET-OMat, relaxations of a supercell with a vacancy (62 atoms, 1 defect position): 36 s on 16 vCPUs (Intel Xeon).", "r²SCAN relaxation in a fixed cell, 2 runs (3×3×3 k-mesh, spin-polarised): 5.0 min (63 atoms, 5 steps) and 6.0 min (62 atoms, 8 steps) on 16 vCPUs (AMD EPYC).", "r²SCAN single point, 3 runs (spin-polarised): from 13 s (7 atoms, 1,728 k-points) to 5.8 min (62 atoms, 192 k-points) on 16 vCPUs, summing to 8.3 min.", "r²SCAN single point (7 atoms, 243 k-points, spin-polarised): 6 s on 4 vCPUs (AMD EPYC).", "Together these used 5.3 vCPU-hours.", "Its runs, timed or not, include those on the perfect crystal, but not any shared ones behind its element's energy."]}}